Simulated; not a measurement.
{"formula": "Mg3Ir", "space_group": "P6_3cm", "property": "Bader charges", "method": {"name": "r²SCAN, with Bader's analysis of the density", "program": "our DFT code", "known_error": "In our tests on over 100 crystals, our DFT code's and VASP's mean charges of an element differed by 0.01 e in the median, and by about 0.3 e at most, in perchlorates, where our DFT code's match a calculation with all the electrons."}, "notes": ["A Bader charge is not an oxidation state: in a salt it's usually smaller, and in an alloy it also counts how the atoms share the space.", "Our own script averages the atoms' charges, and gives any maximum of the density on a bond between two like atoms of a non-metal or metalloid to those atoms.", "Electrons between the atoms, as in an electride, count as an atom's unless the density has a maximum there.", "The values leave out spin–orbit coupling."], "structure": {"cell": {"a": 7.856, "c": 8.204}, "sites": [["Mg", "2a", 0, 0, 0], ["Mg", "4b", "1/3", "2/3", 0.1095], ["Mg", "6c", 0.2872, 0, 0.2368], ["Mg", "6c", 0.3714, 0, 0.8961], ["Ir", "6c", 0.3282, 0, 0.567]], "relaxed_in": "r²SCAN", "starting_structure": "a calculated one from the Materials Project"}, "values": {"mean_charges_e": {"Mg": 1.49, "Ir": -4.47}, "mean_basin_volumes_Å3": {"Mg": 6.9, "Ir": 52.3}}, "ground_state": {"method": "r²SCAN", "program": "our DFT code", "energy_above_hull_meV_per_atom": 0, "magnetic_order": "none"}, "run_times": {"this_property": ["Our DFT code, r²SCAN single point with Bader charges (24 atoms, 294 k-points): 19 s on 16 vCPUs (AMD EPYC)."]}}